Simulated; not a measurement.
{"formula": "BaTiO3", "space_group": "P6_3/mmc", "property": "elastic stiffness", "method": {"name": "r²SCAN, from the stresses under strains of about 1% with the atoms relaxed, at 0 K", "program": "dft", "known_error": "In our tests of r²SCAN on semiconductors and insulators without moments, the bulk modulus was typically 6% from the measured one (167 crystals), and the shear modulus 4%, mostly too high (57)."}, "notes": ["The constants are the independent ones, in Voigt's notation, with x along a and y in the plane of a and b.", "The first three moduli are a polycrystal's, as Hill's means of Reuss's and Voigt's bounds, and they give the sound speeds and the Debye temperature. The hydrostatic bulk modulus is a single crystal's, in the limit of zero pressure. The minimum conductivity is Cahill's estimate of what vibrations alone would carry in the same solid fully disordered, at high temperature, and isn't the crystal's.", "An elastically stable crystal can still have unstable vibrations.", "The remaining notes are on the crystal's structure and ground state.", "The crystal lies 8 meV per atom above another structure of this formula, a measured one (COD 9016624) in space group R3m.", "A real form can lie above another if it is made at high pressure or temperature. DFT can also misrank two forms, as r²SCAN puts rutile above anatase, and hcp Co above bcc.", "The gap in r²SCAN is typically 20 to 30% too narrow, by our tests."], "structure": {"cell": {"a": 5.727, "c": 13.954}, "sites": [["Ba", "2b", 0, 0, 0.25], ["Ba", "4f", "1/3", "2/3", 0.097], ["Ti", "2a", 0, 0, 0], ["Ti", "4f", "1/3", "2/3", 0.6537], ["O", "6h", 0.5179, 0.0358, 0.25], ["O", "12k", 0.1652, 0.3304, 0.5806]], "relaxed_in": "r²SCAN", "starting_structure": "a measured one from the Crystallography Open Database"}, "values": {"bulk_modulus_GPa": 156, "shear_modulus_GPa": 85.3, "young_modulus_GPa": 216, "poisson_ratio": 0.27, "elastically_stable": true, "elastic_constants_GPa": {"C11": 279, "C12": 93.6, "C13": 83.6, "C33": 321, "C44": 68.0}, "density_g_per_cm3": 5.86, "hydrostatic_bulk_modulus_GPa": 155, "bulk_modulus_bounds_GPa": [155, 156], "shear_modulus_bounds_GPa": [83.6, 87.1], "universal_anisotropy_index": 0.21, "bulk_over_shear_modulus": 1.82, "young_moduli_along_x_y_z_GPa": [238, 238, 284], "linear_compressibilities_along_x_y_z_per_TPa": [2.24, 2.24, 1.95], "longitudinal_sound_speed_km_per_s": 6.78, "transverse_sound_speed_km_per_s": 3.82, "mean_sound_speed_km_per_s": 4.25, "debye_temperature_K": 535, "minimum_lattice_thermal_conductivity_W_per_m_K": 1.4}, "measured": ["Measured on BaTiO3 (P4mm): Poisson's ratio 0.3 (ceramic, approximate value).", "Measured on BaTiO3 (tetragonal, P4mm): Poisson's ratio 0.332 (293 K, polycrystal average from single-crystal data).", "Measured on BaTiO3 (P4mm): Poisson's ratio 0.34 (ceramic, 298 K, about 99% dense, ultrasonic).", "Measured on BaTiO3 (P4mm): Young's modulus 110 GPa (ceramic, poled).", "Measured on BaTiO3 (P4mm): Young's modulus 110 GPa (298 K, poled ceramic).", "Measured on BaTiO3 (P4mm): bulk modulus 174 GPa.", "Measured on BaTiO3 (P4mm): bulk modulus 162 GPa.", "Measured: density 5.806 g/cm³ (hexagonal).", "Measured on BaTiO3 (P4mm): longitudinal speed of sound 5.47 km/s (thickness mode of piezoelectric plate).", "Measured on BaTiO3 (P4mm): longitudinal speed of sound 5.64 km/s.", "Measured on BaTiO3 (P4mm): longitudinal speed of sound 5.65 km/s (density 5.5 g/cm3).", "Measured on BaTiO3 (tetragonal, P4mm): shear modulus 67 GPa (polycrystal, 293 K).", "Measured on BaTiO3 (P4mm): shear modulus 37 GPa (298 K).", "Measured on BaTiO3 (P4mm): transverse speed of sound 3.03 km/s (293 K, sample density 5.5 g/cm3).", "Measured on BaTiO3 (P4mm): transverse speed of sound 3160 m/s (298 K, poled ceramic, constant D).", "Measured on BaTiO3 (P4mm): transverse speed of sound 2.9 km/s."], "ground_state": {"method": "r²SCAN", "program": "dft", "energy_above_hull_meV_per_atom": 8, "magnetic_order": "none"}, "run_times": {"this_property": ["r²SCAN relaxation in a fixed cell for the elastic constants, 5 runs (30 atoms, 75 k-points): from 12 s (3 steps) to 34 s (6 steps) on 16 vCPUs (AMD EPYC), summing to 1.8 min."]}}